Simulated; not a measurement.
{"material": "amorphous Ge₃₅Te₃₄S₃₁", "family": "selector and phase-change alloys", "design": {"base": "Ge", "second": "Te", "second_percent": 34, "third": "S", "third_percent": 31, "fourth": null, "fourth_percent": 0}, "nominal_atomic_percent": {"Ge": 35.0, "S": 31.0, "Te": 34.0}, "method": "One cell of this glass, which learned potentials quenched from the melt and DFT then relaxed. One cell's values scatter about the glass's. The melts were cooled under a load, which was chosen to bring six trial glasses near their measured densities. So fast a quench leaves more disorder than a real glass has, and the composition may really crystallise or unmix. VASP then calculated the cells in r²SCAN+rVV10 at one k-point, without spin. A learned potential proposes how the ions follow a strain or a field, and directions in which it slides are pinned. That can leave one cell's modulus a fifth too high. The moduli are Voigt's averages, an upper bound. Neighbours are counted within 0.4 Å of the sum of their covalent radii but not across four-membered rings, and their means are over the atoms. The mean bond length averages each kind of bond's median. The formation energy is from the elements' crystals and molecules, with no correction. The electrons' responses are plain r²SCAN's. The spectrum is of independent electrons on a finer mesh, with the empty bands raised by HSE06's shift. Tauc's line is fitted where α is 100,000 to 400,000 per cm. The index is at 1550 nm, from that spectrum alone. The index leaves out the defects' absorption, below the Tauc gap or under 0.25 eV in r²SCAN. A nearly gapless cell's index can be a fifth from the others'.", "check_against_measurements": {"summary": "Against measurements on chalcogenide films and glasses, this method's mean error, and its root-mean-square error in a change, were: density 3% low and 4% (32 cases, and 1 with no value); Young's modulus 14% low and 20% (32 cases); index 7% high and 11% (18 cases); dielectric constant κ 4% high and 24% (8 cases, and 2 with no value); Tauc gap 22% low and 29% (27 cases). Over amorphous materials of all sorts, they were 1% high and 2% for 50 bond lengths, and 1% high and 13% for 53 coordination numbers. Between like materials the Tauc gap did no better than predicting no change. There were too few cases to judge dielectric constant κ. No formation energy or thermal conductivity was compared.", "properties": {"density": {"bar": "met", "least_change_taken_as_resolved": "10%"}, "Young's modulus": {"bar": "missed, with an error in a change of 20%, against a bar of 13% and 44% for predicting no change", "least_change_taken_as_resolved": "22%"}, "refractive index": {"bar": "missed, with an error in a change of 11%, against a bar of 3.5% and 22% for predicting no change", "least_change_taken_as_resolved": "13%"}, "mean bond length": {"bar": "missed, with an error in a change of 2.7% among films, against a bar of 2% and 22% for predicting no change", "least_change_taken_as_resolved": "4%"}, "mean coordination number": {"bar": "missed, with an error in a change of 13% (15% among films), against a bar of 10% and 69% for predicting no change", "least_change_taken_as_resolved": "17%"}}, "failed": {"Tauc gap, between like materials": "an error in a change of 29%, against a bar of 9% and 24% for predicting no change"}}, "atoms_in_the_cell": {"Ge": 35, "S": 31, "Te": 34}, "density_g_per_cm3": 4.336, "youngs_modulus_gpa": 21.909, "mean_coordination": 2.68, "mean_bond_length_angstrom": 2.438, "formation_energy_ev_per_atom": -0.11, "bulk_modulus_gpa": 16.35, "shear_modulus_gpa": 8.58, "failures": [], "structure_from_the_learned_potential": {"cubic_cell_side_angstrom": 14.423, "positions_angstrom": {"Ge": [[11.57, 9.778, 10.314], [8.444, 11.007, 5.004], [0.246, 2.996, 13.333], [12.895, 1.416, 11.101], [13.6, 9.76, 13.722], [1.342, 8.339, 5.934], [12.253, 0.496, 5.193], [3.147, 1.937, 1.449], [12.789, 4.373, 1.487], [10.721, 1.304, 2.282], [6.193, 10.106, 7.243], [8.883, 4.484, 1.538], [7.064, 3.168, 10.969], [7.935, 7.693, 4.005], [5.308, 4.408, 3.226], [10.988, 5.922, 4.198], [10.432, 10.552, 0.452], [13.106, 12.265, 6.541], [3.67, 12.946, 2.364], [5.741, 7.771, 6.393], [3.754, 1.533, 5.181], [4.308, 0.8, 8.949], [4.503, 7.295, 4.308], [9.627, 10.914, 11.395], [8.248, 9.107, 12.512], [13.9, 1.178, 7.729], [4.014, 8.433, 9.22], [5.754, 12.569, 6.456], [1.833, 11.638, 14.267], [1.349, 12.959, 9.344], [12.352, 7.65, 7.48], [9.894, 12.255, 2.153], [5.311, 11.433, 14.024], [0.684, 10.766, 10.465], [9.579, 0.5, 10.354]], "S": [[3.514, 12.317, 12.985], [10.208, 0.899, 4.426], [9.763, 4.191, 3.686], [8.958, 2.149, 1.266], [11.613, 14.077, 10.699], [6.2, 6.687, 2.757], [3.572, 5.27, 4.399], [11.813, 14.276, 7.325], [1.536, 12.778, 1.769], [10.763, 11.841, 13.067], [0.732, 13.394, 7.198], [10.683, 8.521, 8.7], [9.151, 8.783, 0.12], [12.428, 9.839, 1.187], [12.758, 2.222, 2.171], [7.092, 9.736, 3.706], [11.373, 13.755, 1.405], [0.441, 4.413, 0.603], [3.63, 13.105, 9.25], [10.004, 7.761, 3.299], [7.723, 6.824, 6.014], [5.768, 9.901, 9.436], [8.449, 10.225, 7.072], [7.51, 13.016, 5.103], [4.635, 11.025, 1.728], [13.391, 13.232, 4.379], [13.086, 11.111, 9.387], [10.458, 11.385, 4.191], [4.727, 0.297, 1.567], [12.723, 1.874, 13.263], [13.536, 2.234, 5.672]], "Te": [[6.516, 0.393, 7.673], [13.301, 9.121, 5.5], [0.325, 4.528, 11.203], [3.425, 5.077, 11.375], [4.894, 6.219, 8.223], [12.608, 8.083, 12.003], [12.4, 3.485, 9.616], [1.52, 9.086, 0.174], [1.128, 5.925, 6.828], [3.526, 13.193, 5.061], [8.962, 2.047, 12.328], [9.877, 2.074, 8.182], [2.765, 2.303, 7.479], [2.724, 7.762, 11.376], [14.149, 12.191, 12.821], [7.788, 3.921, 8.592], [6.176, 2.445, 4.73], [7.53, 13.296, 2.069], [8.476, 6.943, 11.027], [0.986, 0.801, 10.621], [11.043, 5.554, 6.748], [2.558, 9.945, 7.633], [4.614, 3.974, 0.778], [6.509, 5.4, 12.325], [13.404, 6.039, 3.361], [8.254, 12.68, 9.998], [1.76, 2.114, 3.624], [10.95, 5.259, 14.422], [2.538, 8.856, 3.663], [14.356, 7.115, 9.02], [4.814, 1.849, 11.307], [5.677, 9.108, 12.932], [7.321, 13.036, 13.756], [2.042, 1.166, 13.658]]}}, "structure_relaxed_by_dft": {"cubic_cell_side_angstrom": 14.448, "positions_angstrom": {"Ge": [[11.521, 9.807, 10.301], [8.585, 11.17, 5.118], [0.24, 2.941, 13.432], [12.862, 1.378, 11.194], [13.508, 9.814, 13.763], [1.423, 8.215, 5.909], [12.256, 0.547, 5.227], [3.217, 2.023, 1.466], [12.789, 4.451, 1.447], [10.74, 1.382, 2.259], [6.264, 10.15, 7.194], [8.89, 4.602, 1.422], [6.967, 3.168, 11.047], [7.901, 7.952, 3.85], [6.081, 4.339, 3.228], [11.003, 6.14, 4.077], [10.378, 10.597, 0.526], [13.022, 12.262, 6.521], [3.668, 12.903, 2.368], [5.759, 7.865, 6.232], [3.711, 1.382, 5.162], [4.203, 0.711, 9.054], [4.628, 7.213, 4.13], [9.603, 10.91, 11.431], [8.272, 9.086, 12.554], [13.897, 1.094, 7.808], [4.083, 8.45, 9.141], [5.819, 12.572, 6.417], [1.827, 11.598, 14.315], [1.262, 12.865, 9.382], [12.402, 7.685, 7.476], [9.863, 12.35, 2.212], [5.339, 11.457, 14.076], [0.584, 10.705, 10.565], [9.524, 0.475, 10.375]], "S": [[3.504, 12.26, 13.005], [10.241, 1.017, 4.412], [9.823, 4.383, 3.576], [8.956, 2.23, 1.284], [11.554, 14.074, 10.764], [6.216, 7.264, 2.481], [4.181, 5.08, 4.432], [11.743, 14.294, 7.334], [1.511, 12.675, 1.832], [10.789, 11.788, 13.111], [0.669, 13.301, 7.232], [10.698, 8.489, 8.693], [9.096, 8.807, 0.173], [12.4, 9.878, 1.242], [12.774, 2.307, 2.182], [7.16, 10.069, 3.803], [11.341, 13.827, 1.391], [0.458, 4.427, 0.622], [3.542, 13.042, 9.391], [10.027, 8.015, 3.244], [7.758, 6.934, 5.809], [5.779, 9.972, 9.4], [8.542, 10.29, 7.147], [7.66, 13.206, 5.258], [4.636, 10.978, 1.715], [13.426, 13.322, 4.405], [13.056, 11.162, 9.436], [10.577, 11.551, 4.252], [4.66, 0.215, 1.472], [12.722, 1.822, 13.365], [13.58, 2.235, 5.793]], "Te": [[6.432, 0.242, 7.871], [13.436, 9.138, 5.499], [0.329, 4.48, 11.288], [3.527, 5.149, 11.327], [4.998, 6.272, 8.12], [12.533, 8.129, 12.018], [12.475, 3.493, 9.736], [1.425, 9.044, 0.093], [1.151, 5.833, 6.892], [3.51, 13.039, 5.074], [8.89, 2.029, 12.349], [9.853, 2.04, 8.224], [2.703, 2.142, 7.488], [2.813, 7.799, 11.35], [14.166, 12.239, 12.874], [7.682, 3.818, 8.632], [6.109, 1.992, 4.565], [7.492, 13.426, 2.206], [8.455, 6.852, 11.132], [0.884, 0.633, 10.751], [11.126, 5.632, 6.617], [2.589, 9.914, 7.557], [4.768, 3.952, 0.818], [6.482, 5.402, 12.498], [13.413, 6.239, 3.203], [8.119, 12.695, 10.103], [1.756, 2.084, 3.624], [11.034, 5.271, 14.271], [2.461, 8.535, 3.55], [14.411, 7.087, 9.019], [4.679, 1.89, 11.386], [5.692, 9.175, 12.879], [7.319, 13.124, 13.905], [1.996, 1.085, 13.83]]}}, "run_times": ["melt and quench on a learned NEP in LAMMPS, and an anneal on PET-MAD-S 1.6, 6 runs (100 atoms): 756 to 800 s each on 4 vCPUs (Intel Xeon).", "r²SCAN+rVV10 relaxation in VASP, 6 runs (100 atoms): 705 to 1,652 s each on 16 vCPUs (AMD EPYC, Intel Xeon).", "r²SCAN response to a field in VASP, 4 runs (100 atoms): 1,517 to 3,431 s each on 16 vCPUs (AMD EPYC, Intel Xeon).", "r²SCAN+rVV10 force constants in VASP, 4 runs (100 atoms): 525 to 954 s each on 16 vCPUs (AMD EPYC, Intel Xeon).", "r²SCAN+rVV10 elastic constants in VASP, 6 runs (100 atoms): 1,012 to 1,820 s each on 16 vCPUs (AMD EPYC, Intel Xeon).", "HSE06 levels in VASP, 4 runs (100 atoms): 171 to 262 s each on 16 vCPUs (AMD EPYC, Intel Xeon).", "r²SCAN optical spectrum in VASP, 4 runs (100 atoms): 517 to 799 s each on 16 vCPUs (AMD EPYC, Intel Xeon)."]}